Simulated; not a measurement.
{"material": "LaIn₀.₇₅Lu₀.₂₅O₃/LaSc₀.₂₅In₀.₇₅O₃ on LaSc₀.₂₅In₀.₇₅O₃(001)", "family": "junctions of perovskite oxides", "design": {"substrate": "LaSc0.25In0.75O3", "face": "001", "first": "LaIn0.75Lu0.25O3", "second": "LaSc0.25In0.75O3"}, "junction": "LaIn₀.₇₅Lu₀.₂₅O₃/LaSc₀.₂₅In₀.₇₅O₃ on LaSc₀.₂₅In₀.₇₅O₃(001)", "structure": "perovskite", "substrate": "LaSc₀.₂₅In₀.₇₅O₃", "face": "(001)", "method": {"program": "dft", "version": "0.2.0 for most permittivities and relaxations of superlattices", "settings": "PAW at 520 eV. Each layer is relaxed in r²SCAN as a strained bulk crystal. Its band edges are those of a dielectric-dependent hybrid, which is PBE0 with its share of exact exchange set once to the inverse of the layer's electronic permittivity in r²SCAN. r²SCAN adds the shifts from a finer k-mesh and from spin–orbit coupling. The potentials at the atoms of an r²SCAN superlattice line up the two layers, whose middles are held while the interfaces relax, and the barriers are the mean of its two interfaces'."}, "check_against_measurements": {"summary": "The barrier for holes was compared with five measured junctions (Schafranek et al., 2011; Treske et al., 2015; Baniecki et al., 2017; Kim et al., 2019; Hoffmann et al., 2026), which are too few for a verdict. Two of the five are photoemission values that their authors think 0.3 and 0.4 eV too small, and two more junctions were left out since laboratories disagree. Its mean error was 0.58 eV in a value, more than the measured values' mean size of 0.34 eV, and 0.43 eV in a change between two junctions, which beats predicting no change (0.73 eV) only through one of the five. Two barriers calculated as 1.1 eV were measured as 0.16 and 0.30 eV, and one calculated as −0.54 eV as 0.15 eV. HSE06, which hadn't been chosen beforehand, did better on the same five, with 0.37 eV in a value and 0.16 eV in a change. The barrier for electrons did worse than predicting no change, with a mean error of 1.2 eV on six junctions, whose values were derived from valence offsets and gaps, or from tunnelling fits that their authors call underestimates (Kim et al., 2017 and 2019; Cho et al., 2021). Alloys and the gaps are unchecked.", "properties": {"barrier for holes": {"bar": "missed, with too few cases, an error in a change of 0.43 eV, against a bar of 0.35 and 0.73 for predicting no change, and an error in a value of 0.58 eV, against a bar of 0.17", "least_change_taken_as_resolved": "0.75 eV"}}, "failed": {"barrier for electrons": "an error in a change of 0.83 eV, against a bar of 0.13 and 0.27 for predicting no change"}}, "warnings": "An alloy is one small ordered cell, the interfaces are undoped, and the atoms don't vibrate. Whether a layer could be grown, or would relax its strain, separate or take another structure, is untested. Each bulk layer keeps a centre of inversion, so a ferroelectric is calculated unpolarised. The superlattice's free planes can polarise. In five junctions with a titanate, barring their moves in the plane changed the r²SCAN line-up by up to 0.05 eV. Relaxed in the DFT code's r²SCAN, eleven alloys' lattice constants lay from 0.1% below to 0.8% above the interpolated ones, so an alloy's strains can be out by that much. Two B cations in equal amounts are in rock-salt order, whose gap may be far from a random alloy's. The layers share an AO plane at one interface and a BO₂ plane at the other, and the barriers are the mean of the two. Those planes leave no charge even where the cations' valences differ, so any electron gas is left out.", "definitions": "The barrier for electrons is the second layer's conduction edge less the first's, and that for holes is the first's valence edge less the second's. Of the four methods, the last is the result, and the only one that the check against measurements speaks of. The substrate only sets the lattice in the plane. Strain is positive under tension, against a lattice that in an alloy is interpolated linearly between calculated ones.", "barriers_from_the_first_layer_into_the_second_eV": {"r²SCAN": {"electrons": 0.102, "holes": 0.259}, "HSE06": {"electrons": 0.107, "holes": 0.026}, "dielectric-dependent hybrid": {"electrons": 0.097, "holes": 0.023}, "that hybrid with spin–orbit coupling": {"electrons": 0.097, "holes": 0.155}}, "calculated_alignment": "between straddling and staggered, as one barrier is under 0.1 eV", "layers": [{"material": "LaIn₀.₇₅Lu₀.₂₅O₃", "is_an_ordered_model_of_an_alloy": true, "strains_along_the_cell_vectors_in_the_plane_percent": [-0.79, -0.79], "principal_strains_in_the_plane_percent": [-0.79, -0.79], "strain_along_the_growth_percent": 0.83, "mean_bonds_A": {"In–O": 2.168, "Lu–O": 2.188}, "warning": "The spin–orbit shift of a valence edge with Lu 4f in it is r²SCAN's, and is too large. In LaLuO₃ the DFT code gives 0.21 eV in r²SCAN, and 0.04 eV in the hybrid itself.", "mean_B_O_B_angles_degrees": {"in the plane": 144.4, "across the plane": 142.8}, "electronic_permittivity_r2scan": 4.44, "share_of_exact_exchange": 0.225, "orbitals_of_the_edges_r2scan": {"valence": {"O 2p": 0.762, "In 4d": 0.016, "Lu 4f": 0.187, "La 5p": 0.012, "La 5d": 0.012}, "conduction": {"O 2s": 0.236, "O 2p": 0.144, "In 5s": 0.297, "Lu 6s": 0.024, "La 5s": 0.022, "La 6s": 0.232, "La 5d": 0.011, "La 4f": 0.028}}, "gap_eV": {"r²SCAN": 3.746, "HSE06": 4.826, "dielectric-dependent hybrid": 5.314, "that hybrid with spin–orbit coupling": 5.181}, "structure_before_relaxing_A": {"symbols": ["O", "O", "O", "O", "O", "O", "O", "O", "O", "O", "O", "O", "In", "In", "In", "Lu", "La", "La", "La", "La"], "cell": [[5.812, 0.0, 0.0], [0.0, 5.812, 0.0], [0.0, 0.0, 8.323277]], "positions": [[1.3077, 1.5983, -0.208094], [4.2137, 1.3077, 0.208094], [1.5983, 4.5043, -0.208094], [4.5043, 4.2137, 0.208094], [0.290584, 0.0, 2.080819], [2.615416, 2.906, 2.080819], [1.3077, 1.5983, 4.369732], [4.2137, 1.3077, 3.953545], [1.5983, 4.5043, 4.369732], [4.5043, 4.2137, 3.953545], [-0.290584, 0.0, 6.242458], [3.196584, 2.906, 6.242458], [0.0, 0.0, 0.0], [2.906, 2.906, 0.0], [0.0, 0.0, 4.161638], [2.906, 2.906, 4.161638], [2.906, 0.0, 2.080819], [0.0, 2.906, 2.080819], [2.906, 0.0, 6.242458], [0.0, 2.906, 6.242458]]}, "structure_after_relaxing_A": {"symbols": ["O", "O", "O", "O", "O", "O", "O", "O", "O", "O", "O", "O", "In", "In", "In", "Lu", "La", "La", "La", "La"], "cell": [[5.812, 0.0, 0.0], [0.0, 5.812, 0.0], [-0.025048, -0.033737, 8.352512]], "positions": [[1.1401, 1.705532, 7.840745], [4.070107, 1.165156, 0.504588], [1.716845, 4.613106, 7.847924], [4.646852, 4.072731, 0.511766], [0.662752, 0.242662, 2.07857], [2.253467, 3.143359, 2.075212], [1.117605, 1.734698, 4.676451], [4.061817, 1.128343, 3.649517], [1.725135, 4.64992, 4.702995], [4.669348, 4.043565, 3.676061], [5.124201, -0.276399, 6.273941], [3.533485, 2.634904, 6.277299], [0.0, -0.0, 0.0], [2.906, 2.906, 0.0], [-0.012524, -0.016869, 4.176256], [2.893476, 2.889131, 4.176256], [2.985295, -0.269521, 2.060792], [-0.074631, 2.622593, 2.079383], [2.801657, 0.235784, 6.29172], [0.049584, 3.155669, 6.273128]]}}, {"material": "LaSc₀.₂₅In₀.₇₅O₃", "is_an_ordered_model_of_an_alloy": true, "strains_along_the_cell_vectors_in_the_plane_percent": [0.0, 0.0], "principal_strains_in_the_plane_percent": [0.0, 0.0], "strain_along_the_growth_percent": -0.02, "mean_bonds_A": {"In–O": 2.166, "Sc–O": 2.113}, "mean_B_O_B_angles_degrees": {"in the plane": 146.2, "across the plane": 143.6}, "electronic_permittivity_r2scan": 4.49, "share_of_exact_exchange": 0.222, "orbitals_of_the_edges_r2scan": {"valence": {"O 2p": 0.926, "In 4d": 0.055, "La 5d": 0.008, "La 4f": 0.008}, "conduction": {"O 2s": 0.233, "O 2p": 0.151, "In 5s": 0.308, "Sc 4s": 0.016, "La 5s": 0.021, "La 6s": 0.223, "La 5d": 0.009, "La 4f": 0.03}}, "gap_eV": {"r²SCAN": 4.107, "HSE06": 4.959, "dielectric-dependent hybrid": 5.433, "that hybrid with spin–orbit coupling": 5.433}, "structure_before_relaxing_A": {"symbols": ["O", "O", "O", "O", "O", "O", "O", "O", "O", "O", "O", "O", "In", "In", "In", "Sc", "La", "La", "La", "La"], "cell": [[5.812, 0.0, 0.0], [0.0, 5.812, 0.0], [0.0, 0.0, 8.22]], "positions": [[1.3077, 1.5983, -0.205485], [4.2137, 1.3077, 0.205485], [1.5983, 4.5043, -0.205485], [4.5043, 4.2137, 0.205485], [0.290621, 0.0, 2.055], [2.615379, 2.906, 2.055], [1.3077, 1.5983, 4.315485], [4.2137, 1.3077, 3.904515], [1.5983, 4.5043, 4.315485], [4.5043, 4.2137, 3.904515], [-0.290621, 0.0, 6.165], [3.196621, 2.906, 6.165], [0.0, 0.0, 0.0], [2.906, 2.906, 0.0], [0.0, 0.0, 4.11], [2.906, 2.906, 4.11], [2.906, 0.0, 2.055], [0.0, 2.906, 2.055], [2.906, 0.0, 6.165], [0.0, 2.906, 6.165]]}, "structure_after_relaxing_A": {"symbols": ["O", "O", "O", "O", "O", "O", "O", "O", "O", "O", "O", "O", "In", "In", "In", "Sc", "La", "La", "La", "La"], "cell": [[5.812, 0.0, 0.0], [0.0, 5.812, 0.0], [0.000669, -0.008532, 8.218072]], "positions": [[1.156881, 1.740606, 7.717512], [4.061783, 1.157827, 0.488512], [1.750886, 4.645641, 7.729559], [4.655788, 4.062862, 0.500559], [0.645587, 0.23479, 2.057434], [2.283894, 3.131298, 2.093549], [1.205578, 1.747999, 4.56171], [4.062163, 1.196818, 3.643322], [1.750505, 4.60665, 4.57475], [4.607091, 4.055469, 3.656362], [5.167081, -0.243322, 6.160637], [3.528775, 2.67217, 6.124522], [-0.0, 0.0, -0.0], [2.906, 2.906, -0.0], [0.000334, -0.004266, 4.109036], [2.906334, 2.901734, 4.109036], [2.982206, -0.268828, 2.069669], [-0.061891, 2.641555, 2.076787], [2.830462, 0.260296, 6.148403], [0.06256, 3.161913, 6.141285]]}}], "superlattice": {"thicknesses_A": {"LaIn₀.₇₅Lu₀.₂₅O₃": 23.0, "LaSc₀.₂₅In₀.₇₅O₃": 26.7}, "atoms_held": [1, 3, 6, 8, 11, 14, 17, 20, 23, 26, 29, 31, 34, 36, 39, 42, 45, 48, 51, 53, 56, 59, 63, 66, 70, 73, 76, 79, 82, 85, 89, 92, 95, 98, 102, 105, 108, 111, 115, 118], "structure_before_relaxing_A": {"symbols": ["O", "O", "O", "O", "O", "O", "O", "O", "O", "O", "O", "O", "O", "O", "O", "O", "O", "O", "O", "O", "O", "O", "O", "O", "O", "O", "O", "O", "O", "O", "O", "O", "O", "In", "In", "In", "In", "In", "In", "In", "In", "Lu", "Lu", "Lu", "La", "La", "La", "La", "La", "La", "La", "La", "La", "La", "La", "O", "O", "O", "O", "O", "O", "O", "O", "O", "O", "O", "O", "O", "O", "O", "O", "O", "O", "O", "O", "O", "O", "O", "O", "O", "O", "O", "O", "O", "O", "O", "O", "O", "O", "O", "O", "O", "O", "O", "In", "In", "In", "In", "In", "In", "In", "In", "In", "In", "Sc", "Sc", "Sc", "La", "La", "La", "La", "La", "La", "La", "La", "La", "La", "La", "La", "La"], "cell": [[5.812, 0.0, 0.0], [0.0, 5.812, 0.0], [-0.066708, -0.120506, 49.678142]], "positions": [[1.09844, 1.618763, 49.166375], [1.1401, 1.705532, 7.840745], [1.115052, 1.671795, 16.193257], [4.045059, 1.131419, 8.8571], [4.020011, 1.097682, 17.209612], [1.675185, 4.526337, 49.173554], [1.716845, 4.613106, 7.847924], [1.691797, 4.579369, 16.200436], [4.621804, 4.038994, 8.864278], [4.596756, 4.005257, 17.21679], [0.662752, 0.242662, 2.07857], [0.637704, 0.208925, 10.431082], [0.612656, 0.175188, 18.783594], [2.253467, 3.143359, 2.075212], [2.228419, 3.109622, 10.427724], [2.203371, 3.075885, 18.780236], [1.117605, 1.734698, 4.676451], [1.092557, 1.700961, 13.028963], [1.067509, 1.667224, 21.381475], [4.061817, 1.128343, 3.649517], [4.036769, 1.094606, 12.002029], [4.011721, 1.060869, 20.354541], [1.725135, 4.64992, 4.702995], [1.700087, 4.616183, 13.055507], [1.675039, 4.582446, 21.408019], [4.669348, 4.043565, 3.676061], [4.6443, 4.009828, 12.028573], [4.619252, 3.976091, 20.381085], [5.124201, 5.535601, 6.273941], [5.099153, 5.501864, 14.626453], [3.533485, 2.634904, 6.277299], [3.508437, 2.601167, 14.629811], [3.483389, 2.56743, 22.982323], [-0.0, 0.0, 0.0], [5.786952, 5.778263, 8.352512], [5.761904, 5.744526, 16.705024], [2.880952, 2.872263, 8.352512], [2.855904, 2.838526, 16.705024], [5.799476, 5.795131, 4.176256], [5.774428, 5.761394, 12.528768], [5.74938, 5.727657, 20.88128], [2.893476, 2.889131, 4.176256], [2.868428, 2.855394, 12.528768], [2.84338, 2.821657, 20.88128], [2.985295, 5.542479, 2.060792], [2.960247, 5.508742, 10.413304], [2.935199, 5.475005, 18.765816], [5.737369, 2.622593, 2.079383], [5.712321, 2.588856, 10.431895], [5.687273, 2.555119, 18.784407], [2.801657, 0.235784, 6.29172], [2.776609, 0.202047, 14.644232], [0.049584, 3.155669, 6.273128], [0.024536, 3.121932, 14.62564], [-0.000512, 3.088195, 22.978152], [1.087497, 1.654228, 24.523366], [1.088166, 1.645696, 32.741438], [1.088835, 1.637164, 40.95951], [3.993068, 1.062917, 25.512438], [3.993737, 1.054385, 33.73051], [3.994406, 1.045853, 41.948582], [4.061783, 1.157827, 0.488512], [1.681502, 4.559263, 24.535413], [1.682171, 4.550731, 32.753485], [1.68284, 4.542199, 40.971557], [4.587073, 3.967952, 25.524485], [4.587742, 3.95942, 33.742557], [4.588411, 3.950888, 41.960629], [4.655788, 4.062862, 0.500559], [0.576872, 0.13988, 27.08136], [0.577541, 0.131348, 35.299432], [0.57821, 0.122816, 43.517504], [2.215179, 3.036388, 27.117475], [2.215848, 3.027856, 35.335547], [2.216517, 3.019324, 43.553619], [1.136863, 1.653089, 29.585636], [1.137532, 1.644557, 37.803708], [1.138201, 1.636025, 46.02178], [3.993448, 1.101908, 28.667248], [3.994117, 1.093376, 36.88532], [3.994786, 1.084844, 45.103392], [1.68179, 4.51174, 29.598676], [1.682459, 4.503208, 37.816748], [1.683128, 4.494676, 46.03482], [4.538376, 3.960559, 28.680288], [4.539045, 3.952027, 36.89836], [4.539714, 3.943495, 45.116432], [5.097697, 5.4823, 22.966491], [5.098366, 5.473768, 31.184563], [5.099035, 5.465236, 39.402635], [5.099704, 5.456704, 47.620707], [3.46006, 2.57726, 31.148448], [3.460729, 2.568728, 39.36652], [3.461398, 2.560196, 47.584592], [5.743285, 5.71709, 25.023926], [5.743954, 5.708558, 33.241998], [5.744623, 5.700026, 41.46007], [2.837285, 2.81109, 25.023926], [2.837954, 2.802558, 33.241998], [2.838623, 2.794026, 41.46007], [2.906, 2.906, 0.0], [5.743619, 5.712824, 29.132962], [5.744288, 5.704292, 37.351034], [5.744957, 5.69576, 45.569106], [2.837619, 2.806824, 29.132962], [2.838288, 2.798292, 37.351034], [2.838957, 2.78976, 45.569106], [2.913491, 5.448262, 27.093595], [2.91416, 5.43973, 35.311667], [2.914829, 5.431198, 43.529739], [5.681394, 2.546645, 27.100713], [5.682063, 2.538113, 35.318785], [5.682732, 2.529581, 43.536857], [2.761078, 0.173918, 22.954257], [2.761747, 0.165386, 31.172329], [2.762416, 0.156854, 39.390401], [2.763085, 0.148322, 47.608473], [-0.006155, 3.067003, 31.165211], [-0.005486, 3.058471, 39.383283], [-0.004817, 3.049939, 47.601355]]}, "structure_after_relaxing_A": {"symbols": ["O", "O", "O", "O", "O", "O", "O", "O", "O", "O", "O", "O", "O", "O", "O", "O", "O", "O", "O", "O", "O", "O", "O", "O", "O", "O", "O", "O", "O", "O", "O", "O", "O", "In", "In", "In", "In", "In", "In", "In", "In", "Lu", "Lu", "Lu", "La", "La", "La", "La", "La", "La", "La", "La", "La", "La", "La", "O", "O", "O", "O", "O", "O", "O", "O", "O", "O", "O", "O", "O", "O", "O", "O", "O", "O", "O", "O", "O", "O", "O", "O", "O", "O", "O", "O", "O", "O", "O", "O", "O", "O", "O", "O", "O", "O", "O", "In", "In", "In", "In", "In", "In", "In", "In", "In", "In", "Sc", "Sc", "Sc", "La", "La", "La", "La", "La", "La", "La", "La", "La", "La", "La", "La", "La"], "cell": [[5.812, 0.0, 0.0], [0.0, 5.812, 0.0], [-0.066708, -0.120506, 49.678142]], "positions": [[1.094695, 1.622796, 49.169762], [1.1401, 1.705532, 7.840745], [1.115023, 1.672396, 16.190942], [4.045059, 1.131419, 8.8571], [4.021341, 1.099067, 17.203595], [1.686474, 4.535808, 49.178175], [1.716845, 4.613106, 7.847924], [1.691604, 4.579304, 16.197377], [4.621804, 4.038994, 8.864278], [4.595973, 4.007338, 17.21133], [0.667162, 0.241892, 2.085005], [0.637704, 0.208925, 10.431082], [0.61678, 0.175454, 18.775798], [2.253386, 3.143684, 2.072961], [2.228419, 3.109622, 10.427724], [2.201961, 3.07705, 18.773277], [1.119801, 1.733232, 4.67943], [1.092557, 1.700961, 13.028963], [1.072822, 1.66802, 21.375284], [4.064422, 1.131481, 3.643162], [4.036769, 1.094606, 12.002029], [4.019372, 1.069607, 20.340107], [1.721105, 4.64638, 4.707309], [1.700087, 4.616183, 13.055507], [1.677282, 4.585005, 21.400413], [4.666248, 4.047921, 3.670134], [4.6443, 4.009828, 12.028573], [4.618012, 3.982685, 20.365385], [5.122655, 5.536467, 6.27378], [5.099153, 5.501864, 14.626453], [3.534362, 2.63539, 6.275849], [3.508437, 2.601167, 14.629811], [3.486171, 2.571899, 22.969604], [0.01226, -0.003365, 0.015035], [5.786952, 5.778263, 8.352512], [5.762783, 5.744887, 16.700979], [2.880952, 2.872263, 8.352512], [2.855592, 2.839004, 16.70166], [5.798883, 5.796206, 4.17862], [5.774428, 5.761394, 12.528768], [5.753245, 5.730684, 20.866352], [2.893143, 2.890278, 4.174424], [2.868428, 2.855394, 12.528768], [2.845257, 2.824826, 20.871049], [2.990503, 5.542877, 2.052894], [2.960247, 5.508742, 10.413304], [2.939092, 5.475354, 18.759199], [5.737184, 2.624088, 2.078136], [5.712321, 2.588856, 10.431895], [5.687033, 2.556411, 18.7756], [2.799922, 0.236185, 6.291352], [2.776609, 0.202047, 14.644232], [0.050783, 3.1558, 6.273563], [0.024536, 3.121932, 14.62564], [0.001567, 3.093466, 22.96573], [1.086055, 1.652351, 24.538357], [1.088166, 1.645696, 32.741438], [1.088857, 1.637611, 40.959718], [3.98646, 1.058714, 25.535489], [3.993737, 1.054385, 33.73051], [3.994198, 1.045711, 41.948362], [4.073072, 1.167273, 0.49351], [1.669862, 4.551865, 24.54882], [1.682171, 4.550731, 32.753485], [1.683586, 4.542987, 40.97205], [4.58172, 3.971421, 25.542775], [4.587742, 3.95942, 33.742557], [4.589675, 3.950286, 41.960021], [4.652167, 4.066865, 0.503725], [0.570876, 0.138591, 27.085776], [0.577541, 0.131348, 35.299432], [0.576922, 0.1234, 43.517802], [2.213691, 3.033995, 27.130538], [2.215848, 3.027856, 35.335547], [2.218231, 3.01954, 43.552065], [1.134674, 1.652323, 29.588711], [1.137532, 1.644557, 37.803708], [1.136523, 1.639744, 46.017347], [3.990171, 1.09907, 28.680932], [3.994117, 1.093376, 36.88532], [3.992661, 1.083034, 45.105746], [1.682236, 4.512548, 29.601397], [1.682459, 4.503208, 37.816748], [1.684791, 4.496961, 46.029772], [4.538669, 3.956513, 28.693077], [4.539045, 3.952027, 36.89836], [4.541113, 3.943523, 45.118174], [5.074076, 5.47334, 22.956484], [5.098099, 5.472538, 31.188017], [5.099035, 5.465236, 39.402635], [5.103927, 5.45698, 47.627], [3.458656, 2.576605, 31.153456], [3.460729, 2.568728, 39.36652], [3.461553, 2.56113, 47.582135], [5.728998, 5.72043, 25.02349], [5.743954, 5.708558, 33.241998], [5.744645, 5.700366, 41.460238], [2.83824, 2.809409, 25.045651], [2.837954, 2.802558, 33.241998], [2.839418, 2.794326, 41.459398], [2.902486, 2.907528, -0.006782], [5.742368, 5.710978, 29.137614], [5.744288, 5.704292, 37.351034], [5.744721, 5.697353, 45.571702], [2.836405, 2.80517, 29.141703], [2.838288, 2.798292, 37.351034], [2.83906, 2.791239, 45.567257], [2.905907, 5.447522, 27.11122], [2.91416, 5.43973, 35.311667], [2.913693, 5.43178, 43.528978], [5.679976, 2.544653, 27.11202], [5.682063, 2.538113, 35.318785], [5.68417, 2.53005, 43.53722], [2.750804, 0.175137, 22.988859], [2.762479, 0.164777, 31.175943], [2.762416, 0.156854, 39.390401], [2.767586, 0.149225, 47.600689], [-0.008297, 3.066422, 31.168396], [-0.005486, 3.058471, 39.383283], [-0.004208, 3.051979, 47.600364]]}}, "run_times": ["r²SCAN relaxation of a strained layer in the DFT code, 4 runs (20 atoms): 71 to 162 s each on 16 vCPUs (Intel Xeon).", "r²SCAN bands and permittivity of a strained layer in the DFT code, 2 runs (20 atoms): 158 to 290 s each on 16 vCPUs (Intel Xeon).", "r²SCAN, HSE06, dielectric-dependent hybrid and spin–orbit levels of a strained layer in the DFT code, 2 runs (20 atoms): 202 to 508 s each on 16 vCPUs (AMD EPYC, Intel Xeon).", "r²SCAN relaxation of the superlattice (120 atoms): 391 s on 16 vCPUs (Intel Xeon)."]}